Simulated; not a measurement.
{"film": "amorphous In–Ga–Zn oxide (In:Ga:Zn = 2:1:2)", "defect": "one added O", "series": "Added O atoms in amorphous In–Ga–Zn oxide (In:Ga:Zn = 2:1:2), from site to site", "method": "Plane-wave PAW DFT in our DFT code, at the one k-point (¼, ¼, ¼) and at the film's own fixed lattice. r²SCAN found the structures, with the middle of a smooth cutoff at 330 eV in the searches and then at 540 eV. HSE06, DD-PBE0 and HISS are single points at those structures, at 510 eV. DD-PBE0 has 1/ε∞ = 0.265 of exact exchange, by the film's calculated ε∞, and HISS is a double range-separated hybrid. An even number of electrons was relaxed without spin, and then tested for a lower magnetic state in r²SCAN, but in the hybrids only at a peroxide's saddles with a narrow gap. \"HSE06, relaxed\" is no single point, but has each structure converged again in HSE06. At each charge DFT relaxed starting structures about the site. Where a first round of those gave a form of the wanted sort, with an even number of electrons, a learned potential proposed more. The lowest form of that sort was taken, which needn't be the lowest in the cell. Where hops were searched, it then settled, step by step, into any lower minimum that it reaches with its charge kept, either over less than 0.2 eV or, if that minimum is no hop away, by a way no higher than its lowest hop. The film wasn't annealed about it. At −2 the added O is an oxide ion like the rest, and is taken to be the one that is left over when all O are matched to the perfect film's sites by the least movement. At 0 two O are bonded, as a peroxide. The first starts lay within about 3.5 Å of the chosen O, and were followed wherever they relaxed to. The charge −1, which has one hole within 4.2 Å of the added O, was searched from their forms. A single hole counts as trapped if two atoms have at least 0.45 of its spin in r²SCAN, by Hirshfeld's moments. r²SCAN tends to spread a hole, and to distort the film too little about it. It may find none where a hybrid would, and the hybrids' single points may bind one too weakly. That, or a missed form, would make the correlation energy U too low. So a hole was also relaxed in HSE06 directly, with the metals pushed back from one O near the defect, and the spin set there. It began from r²SCAN's lowest minimum, or from the form with no hole, and r²SCAN's starts may include its result. In \"HSE06, relaxed\", levels and comparisons between sites take the lower of the two forms, unless that hole went over 4.2 Å away. Where it's over 0.1 eV the lower, those comparisons leave out the other methods' values that involve this charge, as a film's means always do. They leave out those values in every method where HSE06's hole didn't stay at the defect, and r²SCAN's lies over 0.2 eV above one that spread or went elsewhere. A formation energy has the Fermi level at the same method's conduction edge, counts O from ½O₂ at rest, and has Kumagai and Oba's correction for a charge's images. A level (q/q′) is the Fermi level at which those charges' lowest forms tie. Unless they say otherwise, levels are counted from the same method's conduction edge in the perfect cell, with its atoms at rest, so a positive one is in the band. The valence edge is that cell's highest filled level, and a level under it means that the holes would rather be in the band. Two charges' forms may lie at different places, and what is calculated from both then includes the energy of that move. The edges are from a 2×2×2 mesh through Γ. Electrons that spread over more than a quarter of the atoms are the band's, and give no value. Atoms' charges and spins, lengths and harmonic wavenumbers are r²SCAN's, the last with all but the defect's own atoms held. A free energy adds the ideal gases, those atoms' modes and an O₂'s spin states, less the chosen O's three modes for each O of the film that those atoms include or replace, and no other change in the film's vibrations or edges. To see whether the glass itself had relaxed, each of r²SCAN's forms was undone and relaxed, which can miss a gain. A form one hop away wasn't, and may include one. It's the end of a hop that was recorded, and others may end lower. In, Ga and Zn count as bonded to O, F or N within 2.65, 2.35 and 2.5 Å, and to Cl within 0.35 more. Two anions are bonded within 2.1 Å, or 2.3 with Cl. A metal's count of O leaves out an added O₂. Its bond to O is broken or made if it passes that length by 0.15 Å on both sides. Coordinates are in Å from the middle of the defect's anions, or from the O that has most of a lone hole, as are a form's distances to the chosen site and to other forms. The film's change leaves out any atom that is added or taken out, with its bonds.", "film's_making": "The film is modelled by 7 cubic, periodic and stoichiometric cells of 161 atoms, with no surface and no hydrogen of their own. A learned potential cooled each from a melt, at 10 K/ps from 1,900 to 700 K, at no pressure. 1 more of this film's cells was dropped for beginning to crystallise. r²SCAN relaxed the cells to zero pressure, though a cube keeps a shear stress of about 1 GPa, and aged them: it put a vacancy (neutral, and +2) or a proton at each O, or a hydride beside each metal atom, relaxed, undid that and relaxed again, and kept any form that was over 0.04 eV lower with no O–O or metal–metal bond. A wider search can still find lower ones. A sputtered or ALD film isn't made so, and its structure may differ.", "known_errors": "At 30 sites of ten such defects in three compositions, r²SCAN's search was repeated with up to twice the starts and other random shakes. Of their 55 forms, 51 kept their energy within 0.05 eV. The other four differed by 0.3 to 0.5 eV (20 to 35% of r²SCAN's mean gap), two each way, so a search can miss a lower form. In cells four times as large, relaxed again in r²SCAN at the lower cutoff and with no new search, 55 formation energies moved by 0.13 eV, and 39 levels by 0.12 (root mean squares; both about 9% of that gap). Those of charged added O, of two holes and of two trapped electrons moved by up to 0.5. At the same structures, 16 r²SCAN levels differed in VASP by 0.04 eV, and 47 formation energies by 0.08 (root mean squares; 3 and 6% of that gap). From each method's conduction edge, 27 two-electron levels of added O, and of N, F or Cl in an O's place, lay on average 0.60 eV higher in r²SCAN than in the RPA with G₀W₀'s edge, and 0.42 higher in HSE06 (20 and 14% of G₀W₀'s gap). DD-PBE0's and HISS's differed from the RPA's by 2 and 4% of it (root mean squares).", "lab_check": "No energy or level of this defect in an amorphous film was compared with a measurement, so those and their trends with composition are unchecked. We found no sound measured energy of a peroxide of In, Ga or Zn. In crystals, the enthalpies of making Li₂O₂, SrO₂ and BaO₂ from their metals' oxides and O₂ were compared with measured ones, at 298 K and with r²SCAN's harmonic modes. HSE06's were too high by 0.29 eV for each added O (a root mean square; 49% of their size), which misses our bar of 0.2 eV, DD-PBE0's by 49%, HISS's by 41% and r²SCAN's by 27%. HSE06's changes between metals were off by 17% of the measured changes, within our bar of 50%. HSE06's gap of amorphous InGaZnO₄ is 21% under measured ones, and DD-PBE0's and HISS's are 8 to 9% over.", "cell": {"atoms": "In28 Ga14 Zn28 O91", "side_Å": 12.71, "film's_density_g/cm³": 6.03}, "site": "cell 2, site 106, an O that was chosen at random, apart from its cell's others", "cell's_gap_eV": {"r²SCAN": 1.16, "HSE06": 2.25, "DD-PBE0": 3.09, "HISS": 3.15, "HSE06, relaxed": 2.33}, "calculated_static_permittivity_in_the_correction": 13.2, "charges": [{"charge": "0", "starting_structures": "45", "it_is": "a peroxide ion", "bonds": ["O–O at 1.488 Å"], "its_anions": [{"atom": "O", "its_metals_(and_how_many_O_each_has)": "Ga at 1.93 Å (4 O), In at 2.32 Å (5 O), In at 2.50 Å (6 O)", "Bader_charge_e": -0.74}, {"atom": "O", "its_metals_(and_how_many_O_each_has)": "Ga at 1.99 Å (5 O), Zn at 2.05 Å (5 O)", "Bader_charge_e": -0.69}], "from_the_chosen_site_Å": 3.05, "film's_change": {"furthest_move": "O by 0.77 Å", "move_over_0.5_Å": "2 O", "bonds_broken": "2 In–O and 1 Ga–O"}, "atoms_within_3.5_Å_xyz": "O -0.60 0.43 0.11; O 0.60 -0.43 -0.11; Ga -0.65 1.05 -1.72; Ga 2.10 0.63 0.65; Zn -0.16 -2.24 -0.71; In -2.59 -0.50 0.84; O -0.61 -0.39 -2.82; O 1.36 2.28 1.26; O 0.59 2.38 -1.70; O -2.25 -1.78 -0.80; In -0.69 2.26 1.81; O 1.82 -0.67 2.30; O -2.60 1.61 1.11; O 3.00 0.91 -0.94; O -0.57 0.81 3.27; O 0.22 -3.25 1.10; O -2.37 1.67 -1.91; Ga 1.74 -2.46 1.78", "its_own_atoms'_wavenumbers_cm⁻¹": [860, 501, 466, 361, 261, 233], "formation_energy_eV": {"r²SCAN": 0.8, "HSE06": 0.93, "DD-PBE0": 0.91, "HISS": 0.76, "HSE06, relaxed": 0.92}, "to_add_for_a_free_energy_eV": {"against": "0.2 bar of O₂"}}, {"charge": "−1", "starting_structures": "17", "its_anions": [{"atom": "O", "its_metals_(and_how_many_O_each_has)": "Zn at 1.96 Å (5 O), In at 2.10 Å (6 O), In at 2.11 Å (5 O), Zn at 2.11 Å (5 O)", "Bader_charge_e": -1.29}], "atoms_with_at_least_0.1_of_the_hole's_spin": [{"atom": "O", "its_metals_(and_how_many_O_each_has)": "Zn at 2.03 Å (5 O), In at 2.10 Å (5 O), In at 2.16 Å (6 O)", "Bader_charge_e": -0.99, "spin": 0.47, "is_the_defect's_own_atom": false}, {"atom": "O", "its_metals_(and_how_many_O_each_has)": "Zn at 2.01 Å (5 O), In at 2.18 Å (6 O), In at 2.26 Å (6 O), In at 2.40 Å (6 O)", "Bader_charge_e": -1.21, "spin": 0.19, "from_the_first_Å": 2.64, "is_the_defect's_own_atom": false}, {"atom": "O", "its_metals_(and_how_many_O_each_has)": "Zn at 1.94 Å (5 O), Zn at 1.95 Å (4 O), Zn at 1.96 Å (5 O), In at 2.14 Å (6 O)", "Bader_charge_e": -1.22, "spin": 0.11, "from_the_first_Å": 2.68, "is_the_defect's_own_atom": false}], "from_the_chosen_site_Å": 6.34, "film's_change": {"furthest_move": "In by 1.62 Å", "move_over_0.5_Å": "3 In and 12 O", "bonds_broken": "5 In–O, 3 Ga–O and 3 Zn–O", "bonds_made": "4 In–O, 1 Ga–O and 4 Zn–O"}, "atoms_within_3.5_Å_xyz": "O 0.00 0.00 0.00; Zn -0.78 -0.26 1.78; In -0.07 1.86 -0.97; In 1.65 -0.86 -0.98; Zn -1.93 -0.55 -0.67; O -1.57 -2.15 0.40; O 1.01 0.60 -2.47; O -2.23 1.46 -0.77; O 2.00 2.17 -0.10; O 2.22 -1.91 0.75; O 0.39 1.02 2.89; O 0.31 -1.66 2.60; Zn 1.29 2.24 1.72; O -0.51 3.01 0.88; O -1.78 -0.46 -2.73; In 0.46 -3.12 1.05; O -2.52 0.58 2.10; O 0.88 -2.28 -2.29", "formation_energy_eV": {"r²SCAN": 0.27, "HSE06": 0.66, "DD-PBE0": 0.3, "HISS": 0.3, "HSE06, relaxed": 0.53}, "of_which_the_images'_correction_in_r²SCAN_eV": 0.08, "the_hole_as_it_relaxed_in_HSE06_directly,_with_that_method's_lengths_and_spins": {"its_anions": [{"atom": "O", "its_metals_(and_how_many_O_each_has)": "Zn at 1.97 Å (4 O), In at 2.09 Å (5 O), In at 2.10 Å (6 O), Zn at 2.15 Å (4 O)"}], "atoms_with_at_least_0.1_of_the_hole's_spin": [{"atom": "O", "its_metals_(and_how_many_O_each_has)": "Zn at 2.09 Å (5 O), In at 2.13 Å (5 O), In at 2.21 Å (6 O)", "spin": 0.71, "is_the_defect's_own_atom": false}, {"atom": "O", "its_metals_(and_how_many_O_each_has)": "Zn at 2.01 Å (5 O), In at 2.19 Å (6 O), In at 2.27 Å (6 O), In at 2.39 Å (6 O)", "spin": 0.21, "from_the_first_Å": 2.47, "is_the_defect's_own_atom": false}], "from_the_chosen_site_Å": 6.28, "from_the_other_charges'_forms_Å": {"0": 6.7, "−2": 0.2}, "film's_change": {"furthest_move": "In by 1.56 Å", "move_over_0.5_Å": "2 In and 10 O", "bonds_broken": "5 In–O, 3 Ga–O and 3 Zn–O", "bonds_made": "4 In–O, 1 Ga–O and 3 Zn–O"}, "formation_energy_eV": {"HSE06, relaxed": 0.53}}}, {"charge": "−2", "starting_structures": "39", "it_is": "an oxide ion", "its_anions": [{"atom": "O", "its_metals_(and_how_many_O_each_has)": "Zn at 1.97 Å (5 O), In at 2.07 Å (6 O), Zn at 2.09 Å (4 O), In at 2.13 Å (5 O)", "Bader_charge_e": -1.3}], "from_the_chosen_site_Å": 6.39, "film's_change": {"furthest_move": "In by 1.64 Å", "move_over_0.5_Å": "3 In, 12 O and 1 Zn", "bonds_broken": "5 In–O, 2 Ga–O and 3 Zn–O", "bonds_made": "4 In–O, 2 Ga–O and 3 Zn–O"}, "atoms_within_3.5_Å_xyz": "O 0.00 0.00 0.00; Zn -0.77 -0.37 1.77; In -0.03 1.84 -0.96; Zn -1.91 -0.54 -0.64; In 1.70 -0.90 -0.93; O -1.60 -2.06 0.50; O 1.05 0.57 -2.44; O -2.23 1.48 -0.77; O 2.05 2.12 -0.07; O 2.27 -1.80 0.80; Zn 1.32 2.14 1.74; O 0.41 0.95 2.92; O -0.47 2.98 0.89; O 0.26 -1.72 2.73; O -1.76 -0.48 -2.68; O -2.46 0.60 2.17; O 0.94 -2.31 -2.28; In 0.69 -3.12 1.20", "its_own_atoms'_wavenumbers_cm⁻¹": [586, 502, 332], "highest_filled_Kohn–Sham_level,_where_it's_over_the_valence_edge_and_lies_at_the_defect,_from_the_conduction_edge_eV": {"r²SCAN": -0.58, "HSE06": -1.66, "DD-PBE0": -2.5, "HISS": -2.56}, "formation_energy_eV": {"r²SCAN": -0.4, "HSE06": -0.53, "DD-PBE0": -1.26, "HISS": -1.4, "HSE06, relaxed": -0.69}, "of_which_the_images'_correction_in_r²SCAN_eV": 0.37, "to_add_for_a_free_energy_eV": {"against": "0.2 bar of O₂"}}], "between_the_charges'_forms_in_r²SCAN_Å": {"0 and −1": 6.7, "0 and −2": 6.6, "−1 and −2": 0.1}, "levels_from_the_conduction_edge_eV": {"(0/−2)": {"r²SCAN": -0.6, "HSE06": -0.73, "DD-PBE0": -1.09, "HISS": -1.08, "HSE06, relaxed": -0.81}, "(0/−1)": {"r²SCAN": -0.52, "HSE06": -0.28, "DD-PBE0": -0.61, "HISS": -0.46, "HSE06, relaxed": -0.39}, "(−1/−2)": {"r²SCAN": -0.67, "HSE06": -1.19, "DD-PBE0": -1.57, "HISS": -1.7, "HSE06, relaxed": -1.23}}, "those_levels_over_the_valence_edge_eV": {"(0/−2)": {"r²SCAN": 0.56, "HSE06": 1.52, "DD-PBE0": 2.0, "HISS": 2.07, "HSE06, relaxed": 1.53}, "(0/−1)": {"r²SCAN": 0.63, "HSE06": 1.98, "DD-PBE0": 2.48, "HISS": 2.69, "HSE06, relaxed": 1.95}, "(−1/−2)": {"r²SCAN": 0.49, "HSE06": 1.07, "DD-PBE0": 1.52, "HISS": 1.45, "HSE06, relaxed": 1.11}}, "correlation_energy_U,_the_second_electron's_level_less_the_first's_eV": {"r²SCAN": -0.15, "HSE06": -0.91, "DD-PBE0": -0.96, "HISS": -1.24, "HSE06, relaxed": -0.84}, "stablest_of_these_charges_at_the_conduction_edge,_before_any_hop": {"r²SCAN": "−2", "HSE06": "−2", "DD-PBE0": "−2", "HISS": "−2", "HSE06, relaxed": "−2"}, "those_methods_agree_on_it": true, "notes": ["At charge −2, this is the form into which it settled while its hops were searched, 0.12 eV under the first search's lowest in r²SCAN.", "At charge −1, the film doesn't go back once the defect is undone, but in r²SCAN stays 0.42 eV over where it began.", "At charge −2, the film doesn't go back once the defect is undone, but in r²SCAN stays 0.42 eV over where it began."], "note_on_the_runs": "A run of rough relaxations has up to four, with the time of all and the steps of the longest.", "run_times": ["rough r²SCAN relaxations of a search, in our DFT code, 49 runs (161 to 162 atoms): 171 to 1,391 s each on 4 vCPUs (AMD EPYC, AMD EPYC 9755, Intel Xeon).", "relaxations with a learned potential, and not DFT, 2 runs (162 atoms): 5 to 6 s each on one shared H100.", "r²SCAN relaxation and single point, in our DFT code, 9 runs (161 to 162 atoms): 178 to 489 s each on 8 vCPUs (AMD EPYC, AMD EPYC 9755).", "single points in HSE06, DD-PBE0, HISS, with the search for lower states, in our DFT code, 5 runs (162 atoms): 38 to 127 s each on one H100.", "HSE06 relaxation and single point, in our DFT code, 7 runs (162 atoms): 24 to 52 s each on one H100.", "r²SCAN force constants by finite differences, in our DFT code, 4 runs (161 to 162 atoms): 215 to 701 s each on 8 vCPUs (AMD EPYC, AMD EPYC 9755).", "the molecule O₂ in each method, in our DFT code (2 atoms): 48 s on one H200.", "rough r²SCAN relaxations of a search, in our DFT code (161 atoms): 52 s on 8 vCPUs (AMD EPYC).", "r²SCAN relaxation and single point, in our DFT code (161 atoms): 11 s on one H200.", "single points in HSE06, DD-PBE0, HISS, with the search for lower states, in our DFT code (161 atoms): 35 s on one H200.", "HSE06 relaxation and single point, in our DFT code (161 atoms): 22 s on one H200.", "single points in r²SCAN, HSE06, DD-PBE0, HISS, with the search for lower states, in our DFT code (161 atoms): 107 s on one H200.", "single points in HSE06, with the search for lower states, in our DFT code (161 atoms): 33 s on one H200."]}